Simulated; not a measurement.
{"formula": "Ti3Au2Ga3", "space_group": "Immm", "property": "electric field gradients and quadrupole couplings", "method": {"name": "r²SCAN", "program": "dft", "known_error": "These runs use's own PAW data, which differ from the ground state's."}, "notes": ["The gradients are for atoms at rest. Vzz is the tensor's principal value of largest size. A coupling is the size of eQVzz/h, for the isotope's tabulated quadrupole moment Q (Stone, IAEA, INDC(NDS)-0833, 2021). A site's number counts its element's sites in the structure's order.", "Spin–orbit coupling is left out, which can move the gradients at and beside Au. In our tests it moved some heavy elements' by next to nothing, and Bi's in Bi₂Se₃ by over half."], "caution": "Some of these results are doubtful; see the notes after them.", "structure": {"cell": {"a": 3.739, "b": 4.166, "c": 16.623}, "sites": [["Ti", "2a", 0, 0, 0], ["Ti", "4j", 0.5, 0, 0.1273], ["Au", "4i", 0, 0, 0.2666], ["Ga", "2c", 0.5, 0.5, 0], ["Ga", "4j", 0.5, 0, 0.385]], "relaxed_in": "r²SCAN", "starting_structure": "a calculated one from the Alexandria database"}, "values": {"sites": {"Ti1": {"Vzz_1e21_V_per_m2": -3.21, "asymmetry": 1.0, "isotope": "49Ti", "quadrupole_coupling_size_MHz": 19.1, "highest_NQR_line_MHz": 3.66}, "Ti2": {"Vzz_1e21_V_per_m2": 1.04, "asymmetry": 0.27, "isotope": "49Ti", "quadrupole_coupling_size_MHz": 6.23, "highest_NQR_line_MHz": 1.33}, "Au": {"Vzz_1e21_V_per_m2": 8.73, "asymmetry": 0.56, "Vzz_axis": "along b", "isotope": "197Au", "quadrupole_coupling_size_MHz": 115, "highest_NQR_line_MHz": 60.7}, "Ga1": {"Vzz_1e21_V_per_m2": -7.9, "asymmetry": 0.56, "isotope": "69Ga", "quadrupole_coupling_size_MHz": 32.6, "highest_NQR_line_MHz": 17.2}, "Ga2": {"Vzz_1e21_V_per_m2": -8.38, "asymmetry": 0.88, "isotope": "69Ga", "quadrupole_coupling_size_MHz": 34.6, "highest_NQR_line_MHz": 19.4}}}, "ground_state": {"method": "r²SCAN", "program": "dft", "energy_above_hull_meV_per_atom": 79, "magnetic_order": "none"}, "notes_on_the_results": {"notes": ["By Löwdin's projections in the DFT code, Au's d orbitals hold 9.60 electrons, and dxy + dx²−y² − (dxz + dyz)/2 − dz² is 0.00, with z along the axis of Vzz. These counts move charge from anions to cations, so they compare only between sites with like neighbours, and to about 0.03 electron. A positive imbalance makes Vzz more positive, but uneven p orbitals, which aren't counted, often outweigh it.", "The gradient at Au is less sure than the known error says. Those of linear gold(I) were 11 to 38% too small, and those of square-planar gold(III) up to 1.9 mm/s off, most of all where the measured one is near zero.", "At Ti1, Ti2, Ga1 and Ga2, a coarser mesh of k-points may change the gradient by up to a quarter, or by 0.04 × 10²¹ V/m² where it is small.", "Where the asymmetry is near 1, Vzz's sign and axis say little."]}, "run_times": {"this_property": ["r²SCAN single point with electric field gradients (8 atoms, 3,072 k-points): 2.6 min on 4 vCPUs (Intel Xeon).", "r²SCAN single point with electric field gradients on a coarser k-mesh as a check (8 atoms, 1,600 k-points): 36 s on 4 vCPUs (Intel Xeon).", "r²SCAN single point (8 atoms, 675 k-points): 39 s on 4 vCPUs (AMD EPYC).", "Together these used 15 vCPU-minutes."]}}